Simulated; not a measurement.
{"material": "amorphous Si₆₅Mg₃₅ oxynitride with 56% N", "family": "silicate glasses and oxynitrides", "design": {"base": "Si", "second": "Mg", "second_percent": 35, "third": null, "third_percent": 0, "fourth": null, "fourth_percent": 0, "nitrogen": 56}, "nominal_atomic_percent": {"Mg": 15.29, "N": 31.54, "O": 24.78, "Si": 28.4}, "method": "One cell of this glass, which learned potentials quenched from the melt and DFT then relaxed. One cell's values scatter about the glass's. Springs kept the hot anions from pairing. So fast a quench leaves more disorder than a real glass has, and the composition may really crystallise or unmix. VASP then calculated the cells in r²SCAN+rVV10 at one k-point, without spin. A cell counts as relaxed if no force is over 0.15 eV/Å. A learned potential proposes how the ions follow a strain or a field, and directions in which it slides are pinned. That can leave one cell's modulus a fifth too high. The moduli are Voigt's averages, an upper bound. Neighbours are counted within 1.32 times the cation's usual distance to its three nearest anions, and their means are over the cations. The mean bond length averages each kind of bond's median. The formation energy is from the elements' crystals and molecules, whose runs had their own cutoff and k-meshes, with no correction. The electrons' responses are plain r²SCAN's. The spectrum is of independent electrons on a finer mesh, with the empty bands raised by HSE06's shift. Tauc's line is fitted where α is 30,000 to 200,000 per cm, and no gap is given where it ends well below the cells' lowest transitions. The index is at 633 nm, from ε∞ in a finite field, with that spectrum's dispersion.", "check_against_measurements": {"summary": "Against measurements on dense films and bulk glasses of oxides and oxynitrides, this method's mean error, and its root-mean-square error in a change, were: density 1% low and 5% (45 cases); Young's modulus 18% low and 21% (29 cases); index 1% high and 3% (34 cases); dielectric constant κ 3% low and 37% (76 cases); Tauc gap 13% low and 23% (31 cases, and 1 with no value). Over amorphous materials of all sorts, they were 1% high and 2% for 50 bond lengths, and 1% high and 13% for 53 coordination numbers. No formation energy or thermal conductivity was compared.", "properties": {"density": {"bar": "met", "least_change_taken_as_resolved": "12%"}, "Young's modulus": {"bar": "missed, with an error in a change of 21% (23% among films), against a bar of 11% and 64% for predicting no change", "least_change_taken_as_resolved": "26%"}, "refractive index": {"bar": "missed, with an error in a change of 4.1% among films, against a bar of 3.5% and 19% for predicting no change", "least_change_taken_as_resolved": "7%"}, "dielectric constant κ": {"bar": "missed, with an error in a change of 37% (45% among films), against a bar of 15% and 90% for predicting no change", "least_change_taken_as_resolved": "57%"}, "Tauc gap": {"bar": "missed, with an error in a change of 23%, against a bar of 9% and 39% for predicting no change", "least_change_taken_as_resolved": "26%"}, "mean bond length": {"bar": "missed, with an error in a change of 2.7% among films, against a bar of 2% and 22% for predicting no change", "least_change_taken_as_resolved": "4%"}, "mean coordination number": {"bar": "missed, with an error in a change of 13% (15% among films), against a bar of 10% and 69% for predicting no change", "least_change_taken_as_resolved": "17%"}}}, "atoms_in_the_cell": {"Mg": 15, "N": 30, "O": 24, "Si": 27}, "density_g_per_cm3": 2.87, "youngs_modulus_gpa": 159.626, "mean_coordination": 4.262, "mean_bond_length_angstrom": 1.855, "formation_energy_ev_per_atom": -1.915, "static_dielectric_constant": 8.46, "refractive_index": 1.819, "tauc_gap_ev": 5.124, "bulk_modulus_gpa": 112.548, "shear_modulus_gpa": 63.162, "electronic_dielectric_constant": 3.235, "hse06_gap_between_levels_at_gamma_ev": 4.445, "failures": [], "structure_from_the_learned_potential": {"cubic_cell_side_angstrom": 10.394, "positions_angstrom": {"Mg": [[0.897, 0.507, 9.514], [2.476, 4.313, 6.078], [9.382, 7.637, 1.697], [1.356, 6.967, 6.675], [5.627, 0.365, 6.487], [10.228, 2.96, 10.286], [3.232, 2.22, 3.995], [7.663, 3.185, 6.913], [4.73, 7.257, 1.364], [2.859, 5.232, 9.813], [6.43, 8.741, 4.169], [9.404, 8.548, 4.666], [0.069, 10.163, 2.06], [9.431, 7.815, 8.222], [3.227, 9.956, 1.385]], "N": [[0.031, 5.954, 8.017], [6.635, 4.745, 4.076], [4.351, 0.87, 0.324], [7.616, 1.123, 6.755], [0.276, 8.418, 3.012], [1.864, 2.377, 5.86], [5.655, 6.201, 6.259], [4.472, 3.559, 9.859], [8.072, 9.545, 8.8], [2.421, 10.138, 6.525], [8.431, 9.53, 1.259], [1.708, 5.99, 3.012], [10.345, 8.395, 6.394], [1.984, 2.032, 10.281], [10.248, 7.274, 10.307], [3.772, 4.568, 4.404], [9.773, 3.285, 7.048], [10.353, 0.675, 7.16], [4.893, 8.968, 5.432], [4.082, 5.337, 1.546], [9.623, 1.7, 4.671], [8.279, 5.311, 6.213], [6.598, 4.372, 8.306], [0.132, 1.857, 1.81], [7.423, 6.756, 8.643], [5.716, 2.858, 1.987], [0.754, 5.391, 5.595], [5.993, 8.487, 0.084], [9.343, 1.219, 9.491], [3.951, 1.945, 7.973]], "O": [[3.146, 8.199, 2.226], [1.375, 9.544, 0.564], [2.304, 8.095, 4.651], [6.472, 5.147, 0.563], [6.412, 7.853, 2.477], [8.884, 4.812, 10.011], [4.245, 1.295, 5.411], [6.907, 2.023, 4.37], [0.381, 3.757, 3.595], [2.562, 3.363, 2.376], [3.474, 4.725, 7.77], [9.272, 5.804, 3.564], [8.381, 3.18, 2.627], [2.504, 0.918, 2.595], [7.734, 7.408, 4.722], [0.988, 4.638, 10.257], [5.405, 3.608, 6.353], [1.044, 9.098, 8.62], [3.322, 7.611, 6.83], [5.958, 10.372, 2.213], [5.717, 8.58, 7.768], [7.026, 1.213, 0.196], [7.939, 9.948, 4.511], [2.593, 7.223, 9.898]], "Si": [[0.827, 9.634, 7.001], [8.069, 1.05, 5.05], [6.755, 8.376, 9.021], [9.951, 4.927, 6.756], [7.937, 5.837, 4.568], [4.746, 3.687, 8.026], [0.192, 2.103, 6.156], [5.158, 4.176, 0.93], [5.256, 4.789, 5.177], [3.07, 1.386, 6.535], [8.783, 0.58, 7.934], [7.344, 5.234, 9.615], [5.718, 1.259, 1.173], [3.072, 4.908, 2.832], [4.964, 7.702, 6.611], [9.802, 2.562, 3.168], [8.261, 0.177, 10.303], [6.978, 5.759, 7.26], [3.217, 8.909, 5.664], [1.312, 8.159, 10.042], [1.823, 7.748, 3.105], [0.436, 5.316, 3.946], [6.878, 3.221, 3.237], [6.763, 9.071, 1.473], [1.832, 2.063, 1.612], [10.322, 5.694, 9.671], [3.627, 2.007, 9.733]]}}, "structure_relaxed_by_dft": {"cubic_cell_side_angstrom": 10.369, "positions_angstrom": {"Mg": [[0.891, 0.507, 9.48], [2.462, 4.314, 6.068], [9.355, 7.61, 1.705], [1.358, 6.947, 6.653], [5.605, 0.391, 6.49], [10.204, 2.955, 10.25], [3.21, 2.217, 3.983], [7.633, 3.181, 6.88], [4.724, 7.246, 1.362], [2.864, 5.215, 9.772], [6.421, 8.74, 4.158], [9.378, 8.528, 4.655], [0.07, 10.135, 2.058], [9.416, 7.796, 8.208], [3.21, 9.931, 1.389]], "N": [[0.032, 5.941, 8.001], [6.609, 4.741, 4.05], [4.337, 0.864, 0.329], [7.597, 1.116, 6.739], [0.272, 8.397, 3.015], [1.855, 2.38, 5.843], [5.629, 6.18, 6.241], [4.468, 3.55, 9.835], [8.057, 9.521, 8.782], [2.409, 10.118, 6.505], [8.415, 9.504, 1.26], [1.698, 5.979, 2.991], [10.309, 8.365, 6.386], [1.976, 2.02, 10.246], [10.222, 7.254, 10.287], [3.75, 4.54, 4.39], [9.748, 3.276, 7.057], [10.335, 0.678, 7.151], [4.883, 8.954, 5.417], [4.077, 5.331, 1.543], [9.595, 1.716, 4.664], [8.248, 5.277, 6.19], [6.571, 4.361, 8.294], [0.125, 1.85, 1.796], [7.412, 6.733, 8.63], [5.695, 2.849, 1.986], [0.738, 5.377, 5.573], [5.976, 8.471, 0.081], [9.321, 1.215, 9.475], [3.954, 1.941, 7.95]], "O": [[3.147, 8.179, 2.222], [1.373, 9.523, 0.566], [2.307, 8.062, 4.642], [6.465, 5.136, 0.568], [6.408, 7.816, 2.48], [8.875, 4.786, 9.99], [4.227, 1.292, 5.386], [6.885, 2.024, 4.361], [0.391, 3.751, 3.57], [2.568, 3.349, 2.356], [3.481, 4.724, 7.75], [9.237, 5.791, 3.54], [8.359, 3.174, 2.615], [2.484, 0.908, 2.6], [7.706, 7.398, 4.734], [1.006, 4.622, 10.231], [5.415, 3.593, 6.331], [1.036, 9.071, 8.602], [3.312, 7.601, 6.823], [5.943, 10.333, 2.222], [5.716, 8.554, 7.744], [7.004, 1.215, 0.205], [7.931, 9.932, 4.487], [2.598, 7.203, 9.87]], "Si": [[0.817, 9.607, 6.982], [8.049, 1.053, 5.04], [6.746, 8.356, 9.0], [9.924, 4.914, 6.744], [7.907, 5.827, 4.552], [4.752, 3.676, 8.01], [0.188, 2.107, 6.146], [5.147, 4.169, 0.933], [5.235, 4.772, 5.158], [3.056, 1.387, 6.519], [8.763, 0.583, 7.92], [7.336, 5.212, 9.596], [5.698, 1.25, 1.183], [3.058, 4.899, 2.816], [4.953, 7.687, 6.589], [9.781, 2.559, 3.152], [8.241, 0.181, 10.285], [6.956, 5.744, 7.239], [3.209, 8.901, 5.645], [1.312, 8.136, 10.019], [1.818, 7.731, 3.095], [0.429, 5.31, 3.924], [6.856, 3.218, 3.225], [6.753, 9.036, 1.47], [1.824, 2.053, 1.602], [10.309, 5.676, 9.651], [3.619, 1.999, 9.707]]}}, "run_times": ["melt and quench on the learned potential PET-MAD-S 1.6 (with VASP's single points, to correct its pressure), 6 runs (96 to 101 atoms): 7,048 to 7,451 s each on 4 vCPUs (AMD EPYC).", "r²SCAN+rVV10 relaxation in VASP, 6 runs (96 to 101 atoms): 152 to 350 s each on 16 vCPUs (AMD EPYC, Intel Xeon).", "r²SCAN response to a field in VASP, 4 runs (96 to 101 atoms): 487 to 848 s each on 16 vCPUs (AMD EPYC, Intel Xeon).", "r²SCAN+rVV10 force constants in VASP, 4 runs (96 to 101 atoms): 310 to 475 s each on 16 vCPUs (AMD EPYC, Intel Xeon).", "r²SCAN+rVV10 elastic constants in VASP, 6 runs (96 to 101 atoms): 675 to 917 s each on 16 vCPUs (AMD EPYC).", "HSE06 levels in VASP, 4 runs (96 to 101 atoms): 92 to 132 s each on 16 vCPUs (AMD EPYC).", "r²SCAN optical spectrum in VASP, 4 runs (96 to 101 atoms): 330 to 480 s each on 16 vCPUs (AMD EPYC)."]}